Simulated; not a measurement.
{"formula": "LaCu2", "space_group": "P6/mmm", "property": "core-level binding energy in X-ray photoemission", "of": {"line": "Cu 2p3/2"}, "method": {"name": "HSE06 without the valence electrons' spin–orbit coupling, with a core electron lifted to the Fermi level on one atom in a supercell of 54 atoms, and the valence electrons relaxed (ΔSCF)", "program": "dft", "known_error": "In our tests without moments, this calculation in HSE06 put 15 measured lines of elements past Ti too low by 0.4 to 2.8 eV, so only differences between one element's crystals should be set against measurements."}, "notes": ["The energies are the calculation's own, with no measured line to set their scale. In the supercell, the DFT code's search for a lower state of the electrons was off. Satellites, vibrations and surfaces are left out."], "values": {"binding_energy_from_the_fermi_level_eV": 930.64, "counted_from": "the Fermi level"}, "structure": {"cell": {"a": 4.297, "c": 3.872}, "sites": [["La", "1a", 0, 0, 0], ["Cu", "2d", "1/3", "2/3", 0.5]], "relaxed_in": "r²SCAN", "starting_structure": "a measured one from the Crystallography Open Database"}, "ground_state": {"method": "r²SCAN", "program": "dft", "energy_above_hull_meV_per_atom": 0, "magnetic_order": "none"}, "notes_on_the_results": {"notes": ["The same calculation in plain r²SCAN gives 936.04 eV. Part of that difference is the core's own, and alike in all of the element's crystals."]}, "run_times": {"this_property": ["HSE06 single point (3 atoms, 576 k-points): 42 s on 16 vCPUs (AMD EPYC).", "HSE06 ΔSCF core-level binding energy from a ground state and a spin-polarised core-hole run (54 atoms, 24 k-points): 5.4 h on 32 vCPUs (Intel Xeon).", "r²SCAN single point (3 atoms, 432 k-points): 11 s on 4 vCPUs (AMD EPYC).", "r²SCAN ΔSCF core-level binding energy from a ground state and a spin-polarised core-hole run (54 atoms, 24 k-points): 15 min on 16 vCPUs (AMD EPYC).", "Together these used 176 vCPU-hours."]}}